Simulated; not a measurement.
{"formula": "Bi25FeO40", "space_group": "P23", "property": "magnetocrystalline anisotropy and orbital moments", "method": {"name": "r²SCAN with spin–orbit coupling, by second variation with a local stand-in for r²SCAN's exchange–correlation kernel in the spins' response", "program": "dft", "known_error": "We haven't tested its orbital moments against measurements."}, "notes": ["These values belong to the calculated collinear order, which may well not be the real one, and another order would have others.", "The crystal and its order are cubic, so to second order in the coupling no direction is favoured. The fourth-order constant that is left isn't calculated.", "Orbital moments are means over a site's atoms, within atomic spheres, in second variation, and positive where parallel to the atom's spin.", "The finest k-mesh has 27 points, with 555 empty bands and a smearing of 0.05 eV.", "An element's sites are numbered as they come in the structure.", "The remaining notes are on the crystal's structure and ground state.", "In our tests on oxides, the gap in r²SCAN with a U missed measured ones by 0.5 eV on average, and was about as often too wide as too narrow.", "r²SCAN+U can choose the wrong magnetic order, or give one to a crystal that really has none."], "caution": "The crystal's structure or ground state is in some doubt; see the notes after the results.", "values": {"anisotropy_constant_MJ_per_m3": null, "spin_magnetisation_T": 0.05, "orbital_moments_μB": {"spins along a": {"Fe": 0.012}}}, "structure": {"cell": {"a": 10.254}, "sites": [["Bi", "1a", 0, 0, 0], ["Bi", "12j", 0.0165, 0.1799, 0.3239], ["Bi", "12j", 0.1849, 0.4857, 0.6733], ["Fe", "1b", 0.5, 0.5, 0.5], ["O", "4e", 0.1854, 0.1854, 0.1854], ["O", "4e", 0.3926, 0.3926, 0.3926], ["O", "4e", 0.6925, 0.6925, 0.6925], ["O", "4e", 0.8875, 0.8875, 0.8875], ["O", "12j", 0.0113, 0.3676, 0.7428], ["O", "12j", 0.1356, 0.2493, 0.4873]], "relaxed_in": "r²SCAN+U (U = 2.5 eV on Fe)", "starting_structure": "a calculated one from the Materials Project"}, "ground_state": {"method": "r²SCAN+U", "program": "dft", "energy_above_hull_meV_per_atom": 12, "magnetic_order": "ferromagnetic", "kind_of_order_is_decided_in_this_method": false}, "notes_on_the_results": {"notes": ["Spin–orbit coupling is added to the collinear state by second variation. In r²SCAN the spin moments within atomic spheres are Fe 3.67, O2 0.18 μB. This calculation leaves out the U, so its moments and gap differ from the ground state's. Without spin–orbit coupling, and on a rough k-mesh, the gap is about 1.0 eV.", "The remaining notes are on the crystal's structure and ground state.", "The magnetic order is undecided, since the lowest states are too close to rank with confidence. The spins lie 10.3 Å or more apart and hardly couple, so they would be paramagnetic at all but the lowest temperatures."]}, "run_times": {"this_property": ["r²SCAN single point with force-theorem magnetic anisotropy (66 atoms, 3×3×3 k-mesh, spin-polarised): 8.5 min on 16 vCPUs (AMD EPYC)."]}}